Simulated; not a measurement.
{"formula": "Hf", "space_group": "P6_3/mmc", "property": "lattice thermal conductivity", "of": {"temperature_K": 600}, "method": {"name": "the phonons' Boltzmann equation with three-phonon, four-phonon and isotope scattering but none by electrons, and wave-like tunnelling between branches, on forces from r²SCAN", "program": "The DFT code, phono3py 4.13 and FourPhonon 1.3, with our own scripts for the force constants", "known_error": "In our test on six metals, against the lattice's part in published calculations that have the electrons' scattering, three came within 15% and three were about 2 to 4 times too high, and four carbides and nitrides that we checked for their high values were 4 to 9 times too high."}, "notes": ["The conductivity is a mean over directions, for the perfect lattice as it is at 0 K, whether or not that survives to this temperature.", "The force constants were fitted to the forces in 76 randomly displaced supercells.", "In r²SCAN the crystal has no gap, or one of under 0.1 eV. Heat that electrons carry, which is most of a good metal's, is left out, and so is their scattering of phonons. In our test, InAs, InSb and black phosphorus, whose calculated gaps are under 0.1 eV, came within 13% of their measured conductivities. Cu, TiC and θ-TaN came within 15% of the lattice's part in published calculations that have that scattering, but W was 4 times as high. Al was about 2 to 3.5 times as high as published even without it.", "The strongest bonds set the cubic forces' share, which says little of a loosely held atom.", "The carriers' medians are weighted by the heat that each mode carries, and that of the free path needn't be the product of the other two. These medians follow whichever modes still carry the heat, so more scattering can raise them.", "Branches are counted from the lowest at each wavevector.", "The phonons' mesh has 10,625 wavevectors, and a listed mode's share of the heat is that of all its equivalent wavevectors together. The modes nearest Γ also stand for the longer waves that the mesh misses, so their shares, and those of the lowest frequencies, depend on the mesh. The four-phonon rates are sampled at random, so the lifetime and share of a mode that is scattered mostly that way can be far off.", "Tunnelling between branches is in the conductivity, and is left out of the shares of the heat and of the medians. Tunnelling isn't calculated again for any figure in grains, with one isotope or without four-phonon scattering.", "The grains' walls are taken to scatter every phonon.", "The heat capacity and the diffusivity too are the vibrations' alone.", "The supercells' electrons are smeared by 0.2 eV, which weakens any anomaly that comes from the Fermi surface.", "Wavevectors q are in the reciprocal axes of the conventional cell.", "The values leave out spin–orbit coupling."], "caution": "Some of these results are doubtful; see the notes after them.", "structure": {"cell": {"a": 3.198, "c": 5.047}, "sites": [["Hf", "2c", "1/3", "2/3", 0.25]], "relaxed_in": "r²SCAN", "starting_structure": "a measured one from the Crystallography Open Database"}, "values": {"conductivity_W_per_m_K": 8.0, "conductivity_by_axis_W_per_m_K": {"a": 8.0, "b": 8.0, "c": 8.1}, "isotopically_pure_conductivity_W_per_m_K": 8.1, "conductivity_in_100_nm_grains_W_per_m_K": 6.7, "lattice_thermal_diffusivity_mm2_per_s": 4.4, "isochoric_heat_capacity_MJ_per_m3_K": 1.84, "heat_carriers": {"median_free_path_nm": 14, "median_speed_km_per_s": 1.7, "median_lifetime_ps": 7.5, "percent_of_heat_capacity_that_carries_half_the_heat": 14}, "frequency_below_which_heat_is_carried_cm-1": {"50%": 93, "90%": 122}, "percent_of_heat_by_frequency_cm-1": {"0 to 20": 4, "20 to 40": 6, "40 to 60": 7, "60 to 80": 14, "80 to 100": 32, "100 to 120": 26, "120 to 140": 10, "over 140": 1}, "percent_of_heat_by_branch": {"1": 11, "2": 22, "3": 27, "4": 17, "5": 18, "6": 5}, "modes_that_carry_the_most_heat": [{"branch": 3, "at": "q = (1/25, 0, 1/17)", "equivalent_wavevectors": 12, "frequency_cm-1": 23, "speed_km_per_s": 3.7, "lifetime_ps": 39, "percent_of_heat": 1.1}, {"branch": 3, "at": "q = (1/25, 0, 0)", "equivalent_wavevectors": 6, "frequency_cm-1": 18, "speed_km_per_s": 3.8, "lifetime_ps": 55, "percent_of_heat": 1.0}, {"branch": 3, "at": "q = (1/25, 0, 2/17)", "equivalent_wavevectors": 12, "frequency_cm-1": 34, "speed_km_per_s": 3.7, "lifetime_ps": 21, "percent_of_heat": 0.5}, {"branch": 5, "at": "q = (2/25, 1/25, 6/17)", "equivalent_wavevectors": 24, "frequency_cm-1": 93, "speed_km_per_s": 2.9, "lifetime_ps": 16, "percent_of_heat": 0.4}, {"branch": 2, "at": "q = (1/25, 0, 1/17)", "equivalent_wavevectors": 12, "frequency_cm-1": 14, "speed_km_per_s": 2.2, "lifetime_ps": 40, "percent_of_heat": 0.4}, {"branch": 3, "at": "q = (1/25, 1/25, 1/17)", "equivalent_wavevectors": 12, "frequency_cm-1": 34, "speed_km_per_s": 3.5, "lifetime_ps": 18, "percent_of_heat": 0.4}, {"branch": 5, "at": "q = (1/25, 0, 6/17)", "equivalent_wavevectors": 12, "frequency_cm-1": 86, "speed_km_per_s": 3.0, "lifetime_ps": 24, "percent_of_heat": 0.3}, {"branch": 3, "at": "q = (1/25, 0, 3/17)", "equivalent_wavevectors": 12, "frequency_cm-1": 48, "speed_km_per_s": 3.6, "lifetime_ps": 16, "percent_of_heat": 0.3}], "heat_capacity_weighted_anharmonic_linewidth_percent_of_frequency": 1.4, "cubic_forces_at_classical_thermal_displacements_percent_of_harmonic": 20, "four_phonon_percent_of_heat_carrying_phonons_scattering": 18, "tunnelling_percent_of_conductivity": 1}, "ground_state": {"method": "r²SCAN", "program": "dft", "energy_above_hull_meV_per_atom": 0, "magnetic_order": "none"}, "notes_on_the_results": {"notes": ["Its phonons live so long that scattering by electrons, which is left out, may well dominate. So the conductivity may be several times too high, and fall too fast with temperature.", "The conductivity would be 34% higher without four-phonon scattering, and 8% lower in the relaxation-time approximation.", "A separate calculation of its harmonic spectrum, by frozen waves, found no imaginary mode at its own wavevectors.", "The remaining notes are on the crystal's structure and ground state.", "Learned potentials relaxed some other structures of this formula and put them higher, and DFT didn't calculate them, so one may still be lower."]}, "run_times": {"this_property": ["Drawing of randomly displaced supercells: 1 s on 4 vCPUs (AMD EPYC).", "r²SCAN single point, 78 runs: from 18 s (20 atoms, 36 k-points) to 5.8 min (30 atoms, 80 k-points) on 16 vCPUs, summing to 81 min.", "r²SCAN single point, 2 runs (18 atoms, 36 k-points): 45 s each on 4 vCPUs (AMD EPYC).", "phono3py and FourPhonon, phonon Boltzmann transport with three-phonon scattering and randomly sampled four-phonon processes, after a fit of force constants to given forces (2 atoms, 10,625 three-phonon q-points): 5.7 min on 16 vCPUs (Intel Xeon).", "Together these used 23 vCPU-hours."]}}